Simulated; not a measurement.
{"material": "amorphous Sr₀.₉Y₀.₁O₁.₀₅ on 4H-SiC", "family": "amorphous insulators on GaN and silicon carbide", "design": {"channel": "4H-SiC", "host": "Sr", "guest": "Y", "share": 0.1, "nitrogen": 0}, "what": "one periodic stack of partly crystallised Sr₀.₉Y₀.₁O₁.₀₅ and 4H-SiC(0001), with two interfaces", "formula": "Sr41Y4C120H24O59Si120", "method": "Quenched from the melt with the learned potential PET-MAD, and partly relaxed in r²SCAN with the channel's inner planes held. The barriers use this stack's line-up, HSE06 edges for the channel, and dielectric-dependent PBE0 edges for the vibrating glass. The channel is two mirrored halves, whose backs are capped with hydrogen and face each other across a gap.", "check_against_measurements": {"summary": "Barriers for holes were compared with 18 photoemission values from three groups, mostly of simple oxides on GaN. A change of insulator within one group's values was 0.63 eV off, against 1.03 eV for predicting no change, but among the metal oxides alone it was hardly better than predicting no change. Barriers for electrons failed the same check (1.6 eV off, no better than no change), and oxynitrides, the interface's own dipole and the other properties are unchecked.", "properties": {"barrier for holes": {"bar": "missed, with an error in a change of 0.63 eV, where 0.5 was allowed and predicting no change gives 1.03", "least_change_taken_as_resolved": "0.65 eV"}}, "failed": {"barrier for electrons": "an error in a change of 1.63 eV, against a bar of 0.50 and 1.60 for predicting no change"}}, "known_limit": "Against 12 measured cases on GaN and SiC, ten of this method's conduction edges were within about 0.8 eV, as often high as low. MgO's was about 3 eV too low, and that of an oxide of Al and Ti 1.5 eV too high. So a change in the barrier for electrons between insulators was no better than predicting none.", "caveats": ["By our own rule, a cell is partly crystallised if its cations' strongest Bragg peak is over half a perfect crystal's. Glassy ones have 0.15 to 0.4 of it, and some lie between.", "The hybrid's gaps of these glasses can miss those of real films by about 2 eV either way. Silica's is 9.9 eV against a measured 8.9 (Afanas'ev and Stesmans, 2000), and MgO's barriers on GaN are 2.3 eV for holes and 0.1 for electrons, against a measured 1.2 and 2.8 (Supardan and colleagues, 2019)."], "quench_ps": 13.8, "partly_crystallised": true, "strongest_bragg_peak_of_the_cations": 0.529, "barriers_ev": {"electrons": -1.242, "holes": 2.447}, "r2scan_gap_at_one_k_point_ev": 0.928, "largest_force_left_ev_angstrom": 0.379, "structure_from_learned_potential": {"lattice_angstrom": [[9.228, 5.328, 0.0], [-9.228, 5.328, 0.0], [0.0, 0.0, 51.892]], "sites_fractional": [["Si", 0.0006, 0.5046, 0.5293], ["Si", 0.1672, 0.834, 0.5303], ["Si", 0.0012, 0.0037, 0.5302], ["Si", 0.1638, 0.3387, 0.5299], ["Si", 0.3333, 0.6685, 0.5289], ["Si", 0.3383, 0.1715, 0.5302], ["Si", 0.4972, 0.5035, 0.5283], ["Si", 0.6681, 0.838, 0.5286], ["Si", 0.4991, 0.9989, 0.5174], ["Si", 0.6682, 0.3363, 0.5288], ["Si", 0.8325, 0.6688, 0.5288], ["Si", 0.834, 0.1674, 0.5287], ["C", 0.1682, 0.6701, 0.5165], ["C", 0.3323, 0.0018, 0.5161], ["C", 0.1693, 0.1701, 0.5177], ["C", 0.3311, 0.5024, 0.516], ["C", 0.5004, 0.8321, 0.5149], ["C", 0.5017, 0.3364, 0.5166], ["C", 0.666, 0.6704, 0.5162], ["C", 0.8349, 0.0022, 0.5163], ["C", 0.6671, 0.1684, 0.5156], ["C", 0.8328, 0.5014, 0.5162], ["C", 0.0022, 0.8367, 0.5171], ["C", 0.9971, 0.3351, 0.5163], ["Si", 0.1661, 0.6666, 0.4802], ["Si", 0.3312, 0.0001, 0.479], ["Si", 0.1672, 0.1677, 0.4808], ["Si", 0.3321, 0.4999, 0.48], ["Si", 0.5, 0.8314, 0.4785], ["Si", 0.5001, 0.3344, 0.4801], ["Si", 0.6669, 0.6674, 0.48], ["Si", 0.8346, 0.0003, 0.48], ["Si", 0.6684, 0.1686, 0.4787], ["Si", 0.8332, 0.5005, 0.48], ["Si", 0.0002, 0.8337, 0.4805], ["Si", 1.0, 0.3337, 0.4802], ["C", 0.1667, 0.5, 0.4676], ["C", 0.3333, 0.8333, 0.4676], ["C", 0.1667, 1.0, 0.4676], ["C", 0.3333, 0.3333, 0.4676], ["C", 0.5, 0.6667, 0.4676], ["C", 0.5, 0.1667, 0.4676], ["C", 0.6667, 0.5, 0.4676], ["C", 0.8333, 0.8333, 0.4676], ["C", 0.6667, 1.0, 0.4676], ["C", 0.8333, 0.3333, 0.4676], ["C", 0.0, 0.6667, 0.4676], ["C", 0.0, 0.1667, 0.4676], ["Si", 0.1667, 0.5, 0.4311], ["Si", 0.3333, 0.8333, 0.4311], ["Si", 0.1667, 1.0, 0.4311], ["Si", 0.3333, 0.3333, 0.4311], ["Si", 0.5, 0.6667, 0.4311], ["Si", 0.5, 0.1667, 0.4311], ["Si", 0.6667, 0.5, 0.4311], ["Si", 0.8333, 0.8333, 0.4311], ["Si", 0.6667, 1.0, 0.4311], ["Si", 0.8333, 0.3333, 0.4311], ["Si", 0.0, 0.6667, 0.4311], ["Si", 0.0, 0.1667, 0.4311], ["C", 0.1667, 0.6667, 0.4189], ["C", 0.3333, 0.0, 0.4189], ["C", 0.1667, 0.1667, 0.4189], ["C", 0.3333, 0.5, 0.4189], ["C", 0.5, 0.8333, 0.4189], ["C", 0.5, 0.3333, 0.4189], ["C", 0.6667, 0.6667, 0.4189], ["C", 0.8333, 0.0, 0.4189], ["C", 0.6667, 0.1667, 0.4189], ["C", 0.8333, 0.5, 0.4189], ["C", 0.0, 0.8333, 0.4189], ["C", 0.0, 0.3333, 0.4189], ["Si", 0.1667, 0.6667, 0.3825], ["Si", 0.3333, 0.0, 0.3825], ["Si", 0.1667, 0.1667, 0.3825], ["Si", 0.3333, 0.5, 0.3825], ["Si", 0.5, 0.8333, 0.3825], ["Si", 0.5, 0.3333, 0.3825], ["Si", 0.6667, 0.6667, 0.3825], ["Si", 0.8333, 0.0, 0.3825], ["Si", 0.6667, 0.1667, 0.3825], ["Si", 0.8333, 0.5, 0.3825], ["Si", 0.0, 0.8333, 0.3825], ["Si", 0.0, 0.3333, 0.3825], ["C", 1.0, 0.5, 0.3705], ["C", 0.1667, 0.8333, 0.3705], ["C", 0.0, 0.0, 0.3705], ["C", 0.1667, 0.3333, 0.3705], ["C", 0.3333, 0.6667, 0.3705], ["C", 0.3333, 0.1667, 0.3705], ["C", 0.5, 0.5, 0.3705], ["C", 0.6667, 0.8333, 0.3705], ["C", 0.5, 1.0, 0.3705], ["C", 0.6667, 0.3333, 0.3705], ["C", 0.8333, 0.6667, 0.3705], ["C", 0.8333, 0.1667, 0.3705], ["Si", 1.0, 0.5, 0.334], ["Si", 0.1667, 0.8333, 0.334], ["Si", 0.0, 0.0, 0.334], ["Si", 0.1667, 0.3333, 0.334], ["Si", 0.3333, 0.6667, 0.334], ["Si", 0.3333, 0.1667, 0.334], ["Si", 0.5, 0.5, 0.334], ["Si", 0.6667, 0.8333, 0.334], ["Si", 0.5, 1.0, 0.334], ["Si", 0.6667, 0.3333, 0.334], ["Si", 0.8333, 0.6667, 0.334], ["Si", 0.8333, 0.1667, 0.334], ["C", 0.1667, 0.6667, 0.3219], ["C", 0.3333, 0.0, 0.3219], ["C", 0.1667, 0.1667, 0.3219], ["C", 0.3333, 0.5, 0.3219], ["C", 0.5, 0.8333, 0.3219], ["C", 0.5, 0.3333, 0.3219], ["C", 0.6667, 0.6667, 0.3219], ["C", 0.8333, 0.0, 0.3219], ["C", 0.6667, 0.1667, 0.3219], ["C", 0.8333, 0.5, 0.3219], ["C", 0.0, 0.8333, 0.3219], ["C", 0.0, 0.3333, 0.3219], ["H", 0.1667, 0.6667, 0.3012], ["H", 0.3333, 0.0, 0.3012], ["H", 0.1667, 0.1667, 0.3012], ["H", 0.3333, 0.5, 0.3012], ["H", 0.5, 0.8333, 0.3012], ["H", 0.5, 0.3333, 0.3012], ["H", 0.6667, 0.6667, 0.3012], ["H", 0.8333, 0.0, 0.3012], ["H", 0.6667, 0.1667, 0.3012], ["H", 0.8333, 0.5, 0.3012], ["H", 0.0, 0.8333, 0.3012], ["H", 0.0, 0.3333, 0.3012], ["Si", 0.9994, 0.5011, 0.01], ["Si", 0.1634, 0.8331, 0.9981], ["Si", 0.002, 0.0024, 0.9983], ["Si", 0.1739, 0.3405, 1.0], ["Si", 0.3333, 0.6683, 0.9998], ["Si", 0.3364, 0.1671, 0.9987], ["Si", 0.5023, 0.5024, 0.9986], ["Si", 0.6696, 0.836, 0.9981], ["Si", 0.5024, 0.0018, 0.9993], ["Si", 0.6721, 0.3293, 0.9985], ["Si", 0.8332, 0.6637, 0.9988], ["Si", 0.8403, 0.1723, 0.9985], ["C", 0.1669, 0.6698, 0.0126], ["C", 0.3324, 0.9984, 0.0114], ["C", 0.1694, 0.1693, 0.0113], ["C", 0.3377, 0.5042, 0.0125], ["C", 0.5017, 0.8343, 0.0114], ["C", 0.5042, 0.3343, 0.0109], ["C", 0.6688, 0.6686, 0.0113], ["C", 0.836, 0.0029, 0.0111], ["C", 0.6704, 0.1658, 0.012], ["C", 0.8315, 0.4988, 0.0131], ["C", 0.9994, 0.8336, 0.0112], ["C", 0.0044, 0.336, 0.0131], ["Si", 0.1681, 0.6689, 0.0494], ["Si", 0.3329, 0.0001, 0.0478], ["Si", 0.1675, 0.1669, 0.0479], ["Si", 0.3351, 0.5008, 0.0484], ["Si", 0.5012, 0.8336, 0.0479], ["Si", 0.5004, 0.3331, 0.0476], ["Si", 0.667, 0.6676, 0.0477], ["Si", 0.8331, 0.9999, 0.0477], ["Si", 0.6667, 0.1658, 0.048], ["Si", 0.8313, 0.4997, 0.0495], ["Si", 0.9999, 0.8342, 0.0477], ["Si", 0.0005, 0.3321, 0.0495], ["C", 0.1667, 0.5, 0.0605], ["C", 0.3333, 0.8333, 0.0605], ["C", 0.1667, 1.0, 0.0605], ["C", 0.3333, 0.3333, 0.0605], ["C", 0.5, 0.6667, 0.0605], ["C", 0.5, 0.1667, 0.0605], ["C", 0.6667, 0.5, 0.0605], ["C", 0.8333, 0.8333, 0.0605], ["C", 0.6667, 1.0, 0.0605], ["C", 0.8333, 0.3333, 0.0605], ["C", 0.0, 0.6667, 0.0605], ["C", 0.0, 0.1667, 0.0605], ["Si", 0.1667, 0.5, 0.097], ["Si", 0.3333, 0.8333, 0.097], ["Si", 0.1667, 1.0, 0.097], ["Si", 0.3333, 0.3333, 0.097], ["Si", 0.5, 0.6667, 0.097], ["Si", 0.5, 0.1667, 0.097], ["Si", 0.6667, 0.5, 0.097], ["Si", 0.8333, 0.8333, 0.097], ["Si", 0.6667, 1.0, 0.097], ["Si", 0.8333, 0.3333, 0.097], ["Si", 0.0, 0.6667, 0.097], ["Si", 0.0, 0.1667, 0.097], ["C", 0.1667, 0.6667, 0.1092], ["C", 0.3333, 0.0, 0.1092], ["C", 0.1667, 0.1667, 0.1092], ["C", 0.3333, 0.5, 0.1092], ["C", 0.5, 0.8333, 0.1092], ["C", 0.5, 0.3333, 0.1092], ["C", 0.6667, 0.6667, 0.1092], ["C", 0.8333, 0.0, 0.1092], ["C", 0.6667, 0.1667, 0.1092], ["C", 0.8333, 0.5, 0.1092], ["C", 0.0, 0.8333, 0.1092], ["C", 0.0, 0.3333, 0.1092], ["Si", 0.1667, 0.6667, 0.1456], ["Si", 0.3333, 0.0, 0.1456], ["Si", 0.1667, 0.1667, 0.1456], ["Si", 0.3333, 0.5, 0.1456], ["Si", 0.5, 0.8333, 0.1456], ["Si", 0.5, 0.3333, 0.1456], ["Si", 0.6667, 0.6667, 0.1456], ["Si", 0.8333, 0.0, 0.1456], ["Si", 0.6667, 0.1667, 0.1456], ["Si", 0.8333, 0.5, 0.1456], ["Si", 0.0, 0.8333, 0.1456], ["Si", 0.0, 0.3333, 0.1456], ["C", 1.0, 0.5, 0.1576], ["C", 0.1667, 0.8333, 0.1576], ["C", 0.0, 0.0, 0.1576], ["C", 0.1667, 0.3333, 0.1576], ["C", 0.3333, 0.6667, 0.1576], ["C", 0.3333, 0.1667, 0.1576], ["C", 0.5, 0.5, 0.1576], ["C", 0.6667, 0.8333, 0.1576], ["C", 0.5, 1.0, 0.1576], ["C", 0.6667, 0.3333, 0.1576], ["C", 0.8333, 0.6667, 0.1576], ["C", 0.8333, 0.1667, 0.1576], ["Si", 1.0, 0.5, 0.1941], ["Si", 0.1667, 0.8333, 0.1941], ["Si", 0.0, 0.0, 0.1941], ["Si", 0.1667, 0.3333, 0.1941], ["Si", 0.3333, 0.6667, 0.1941], ["Si", 0.3333, 0.1667, 0.1941], ["Si", 0.5, 0.5, 0.1941], ["Si", 0.6667, 0.8333, 0.1941], ["Si", 0.5, 1.0, 0.1941], ["Si", 0.6667, 0.3333, 0.1941], ["Si", 0.8333, 0.6667, 0.1941], ["Si", 0.8333, 0.1667, 0.1941], ["C", 0.1667, 0.6667, 0.2062], ["C", 0.3333, 0.0, 0.2062], ["C", 0.1667, 0.1667, 0.2062], ["C", 0.3333, 0.5, 0.2062], ["C", 0.5, 0.8333, 0.2062], ["C", 0.5, 0.3333, 0.2062], ["C", 0.6667, 0.6667, 0.2062], ["C", 0.8333, 0.0, 0.2062], ["C", 0.6667, 0.1667, 0.2062], ["C", 0.8333, 0.5, 0.2062], ["C", 0.0, 0.8333, 0.2062], ["C", 0.0, 0.3333, 0.2062], ["H", 0.1667, 0.6667, 0.2269], ["H", 0.3333, 0.0, 0.2269], ["H", 0.1667, 0.1667, 0.2269], ["H", 0.3333, 0.5, 0.2269], ["H", 0.5, 0.8333, 0.2269], ["H", 0.5, 0.3333, 0.2269], ["H", 0.6667, 0.6667, 0.2269], ["H", 0.8333, 0.0, 0.2269], ["H", 0.6667, 0.1667, 0.2269], ["H", 0.8333, 0.5, 0.2269], ["H", 0.0, 0.8333, 0.2269], ["H", 0.0, 0.3333, 0.2269], ["Sr", 0.3465, 0.3209, 0.6982], ["Sr", 0.6297, 0.9755, 0.754], ["Sr", 0.15, 0.282, 0.7552], ["O", 0.6952, 0.33, 0.9681], ["Sr", 0.5461, 0.355, 0.9405], ["O", 0.8124, 0.1573, 0.5597], ["O", 0.8409, 0.443, 0.679], ["O", 0.5842, 0.3723, 0.7263], ["O", 0.3157, 0.1274, 0.9141], ["Sr", 0.2195, 0.6436, 0.763], ["O", 0.2213, 0.6773, 0.6785], ["O", 0.4268, 0.1657, 0.6657], ["O", 0.4897, 0.5068, 0.5593], ["O", 0.682, 0.8017, 0.7302], ["Sr", 0.0643, 0.3959, 0.8797], ["Sr", 0.4984, 0.9983, 0.8173], ["O", 0.8195, 0.5327, 0.6221], ["Sr", 0.2365, 0.2501, 0.5896], ["O", 0.0197, 0.6191, 0.7338], ["O", 0.1365, 0.8233, 0.6276], ["O", 0.69, 0.0996, 0.6101], ["Sr", 0.3029, 0.5274, 0.646], ["O", 0.8577, 0.2033, 0.7313], ["Sr", 0.915, 0.2068, 0.6477], ["Sr", 0.5911, 0.4122, 0.6485], ["O", 0.6789, 0.9815, 0.6715], ["O", 0.6718, 0.8394, 0.9664], ["O", 0.228, 0.5181, 0.9137], ["O", 0.7283, 0.7862, 0.6065], ["Sr", 0.1483, 0.0267, 0.6515], ["O", 0.4406, 0.4574, 0.6145], ["Sr", 0.533, 0.3376, 0.8125], ["Y", 0.82, 0.0046, 0.5891], ["O", 0.1577, 0.8205, 0.9668], ["O", 0.5323, 0.5757, 0.6739], ["Sr", 0.4123, 0.7397, 0.8832], ["Sr", 0.6949, 0.5951, 0.8754], ["O", 0.1095, 0.262, 0.678], ["O", 0.4547, 0.1523, 0.8437], ["O", 0.4668, 0.77, 0.7828], ["O", 0.1743, 0.3581, 0.9693], ["Sr", 0.8478, 0.8081, 0.9409], ["Sr", 0.5218, 0.0657, 0.5739], ["O", 0.592, 0.9071, 0.8494], ["Sr", 0.4854, 0.6824, 0.8249], ["O", 0.8185, 0.1861, 0.8962], ["Sr", 0.1655, 0.1941, 0.9402], ["Sr", 0.9221, 0.0222, 0.709], ["Y", 0.0056, 0.6103, 0.6487], ["O", 0.4576, 0.9281, 0.9134], ["O", 0.4071, 0.7415, 0.6175], ["Sr", 0.6979, 0.0505, 0.9385], ["Sr", 0.1815, 0.3677, 0.82], ["O", 0.3554, 0.69, 0.5598], ["Sr", 0.6387, 0.1927, 0.6984], ["Sr", 0.0611, 0.4536, 0.7035], ["O", 0.8265, 0.6659, 0.5596], ["Sr", 0.3428, 0.2551, 0.8725], ["O", 0.1896, 0.1116, 0.7277], ["Sr", 0.4833, 0.9578, 0.6422], ["Sr", 0.8743, 0.3526, 0.5919], ["O", 0.6686, 0.3165, 0.5601], ["Sr", 0.9846, 0.8227, 0.5916], ["Sr", 0.4797, 0.7522, 0.7004], ["O", 0.5267, 0.501, 0.8422], ["O", 0.4975, 0.5053, 0.9674], ["Sr", 0.1881, 0.6727, 0.5915], ["O", 0.3089, 0.6661, 0.9693], ["O", 0.3372, 0.1622, 0.9672], ["O", 0.9932, 0.0079, 0.5617], ["O", 0.6063, 0.1787, 0.783], ["O", 0.8296, 0.6402, 0.9683], ["Sr", 0.6563, 0.49, 0.5869], ["O", 0.1829, 0.8463, 0.5613], ["O", 0.2986, 0.5147, 0.7315], ["Sr", 0.8248, 0.0086, 0.8717], ["O", 0.655, 0.85, 0.5597], ["O", 0.3608, 0.3521, 0.7835], ["O", 0.3566, 0.1649, 0.5611], ["O", 0.6835, 0.7769, 0.9027], ["Sr", 0.1865, 0.8552, 0.7086], ["Sr", 0.7358, 0.7957, 0.6527], ["O", 0.0586, 0.4617, 0.6281], ["O", 0.958, 0.8375, 0.6809], ["Y", 0.3304, 0.9734, 0.9414], ["O", 0.091, 0.2129, 0.8587], ["O", 0.0048, 0.5167, 0.5601], ["O", 0.8705, 0.1997, 0.9682], ["O", 0.0034, 0.081, 0.6189], ["O", 0.0047, 0.003, 0.967], ["O", 0.2582, 0.5734, 0.8476], ["Sr", 0.8455, 0.3644, 0.7621], ["O", 0.1556, 0.3482, 0.5605], ["Sr", 0.5749, 0.1485, 0.8843], ["Sr", 0.7964, 0.6007, 0.7095], ["Sr", 0.4618, 0.6582, 0.9395], ["O", 0.4422, 0.9684, 0.7261], ["Y", 0.5073, 0.6713, 0.5888], ["Sr", 0.4191, 0.1687, 0.7516], ["Sr", 0.516, 0.585, 0.756], ["Sr", 0.077, 0.4925, 0.9505], ["O", 0.5942, 0.3817, 0.8951], ["O", 0.0683, 0.4124, 0.7825], ["O", 0.5032, 0.0066, 0.968]]}, "structure_after_r2scan": {"lattice_angstrom": [[9.228, 5.328, 0.0], [-9.228, 5.328, 0.0], [0.0, 0.0, 51.892]], "sites_fractional": [["Si", 0.9991, 0.5042, 0.529], ["Si", 0.1672, 0.8323, 0.53], ["Si", 0.0, 0.0014, 0.5298], ["Si", 0.1616, 0.3369, 0.5302], ["Si", 0.3319, 0.6664, 0.5286], ["Si", 0.3386, 0.169, 0.5298], ["Si", 0.4973, 0.4993, 0.5284], ["Si", 0.6659, 0.8338, 0.528], ["Si", 0.4976, 0.9969, 0.5171], ["Si", 0.6688, 0.3352, 0.5288], ["Si", 0.8318, 0.667, 0.5289], ["Si", 0.8306, 0.1612, 0.5278], ["C", 0.1673, 0.668, 0.5164], ["C", 0.3313, 0.9996, 0.5158], ["C", 0.1688, 0.1692, 0.5181], ["C", 0.3307, 0.4997, 0.5165], ["C", 0.499, 0.8307, 0.5149], ["C", 0.5018, 0.334, 0.5165], ["C", 0.6648, 0.667, 0.5163], ["C", 0.8335, 0.9983, 0.5159], ["C", 0.6657, 0.1664, 0.5154], ["C", 0.8322, 0.5006, 0.5161], ["C", 0.0014, 0.8349, 0.5172], ["C", 0.9951, 0.3329, 0.5167], ["Si", 0.1659, 0.6662, 0.4801], ["Si", 0.3311, 0.9998, 0.4787], ["Si", 0.1673, 0.1678, 0.4808], ["Si", 0.3319, 0.4992, 0.4802], ["Si", 0.4997, 0.8311, 0.4783], ["Si", 0.5003, 0.3342, 0.4801], ["Si", 0.6669, 0.6668, 0.48], ["Si", 0.8344, 0.9994, 0.4798], ["Si", 0.668, 0.1683, 0.4784], ["Si", 0.8328, 0.5004, 0.48], ["Si", 1.0, 0.8331, 0.4805], ["Si", 0.9997, 0.3333, 0.4802], ["C", 0.1667, 0.5, 0.4676], ["C", 0.3333, 0.8333, 0.4676], ["C", 0.1667, 1.0, 0.4676], ["C", 0.3333, 0.3333, 0.4676], ["C", 0.5, 0.6667, 0.4676], ["C", 0.5, 0.1667, 0.4676], ["C", 0.6667, 0.5, 0.4676], ["C", 0.8333, 0.8333, 0.4676], ["C", 0.6667, 1.0, 0.4676], ["C", 0.8333, 0.3333, 0.4676], ["C", 0.0, 0.6667, 0.4676], ["C", 0.0, 0.1667, 0.4676], ["Si", 0.1667, 0.5, 0.4311], ["Si", 0.3333, 0.8333, 0.4311], ["Si", 0.1667, 1.0, 0.4311], ["Si", 0.3333, 0.3333, 0.4311], ["Si", 0.5, 0.6667, 0.4311], ["Si", 0.5, 0.1667, 0.4311], ["Si", 0.6667, 0.5, 0.4311], ["Si", 0.8333, 0.8333, 0.4311], ["Si", 0.6667, 1.0, 0.4311], ["Si", 0.8333, 0.3333, 0.4311], ["Si", 0.0, 0.6667, 0.4311], ["Si", 0.0, 0.1667, 0.4311], ["C", 0.1667, 0.6667, 0.4189], ["C", 0.3333, 0.0, 0.4189], ["C", 0.1667, 0.1667, 0.4189], ["C", 0.3333, 0.5, 0.4189], ["C", 0.5, 0.8333, 0.4189], ["C", 0.5, 0.3333, 0.4189], ["C", 0.6667, 0.6667, 0.4189], ["C", 0.8333, 0.0, 0.4189], ["C", 0.6667, 0.1667, 0.4189], ["C", 0.8333, 0.5, 0.4189], ["C", 0.0, 0.8333, 0.4189], ["C", 0.0, 0.3333, 0.4189], ["Si", 0.1667, 0.6667, 0.3825], ["Si", 0.3333, 0.0, 0.3825], ["Si", 0.1667, 0.1667, 0.3825], ["Si", 0.3333, 0.5, 0.3825], ["Si", 0.5, 0.8333, 0.3825], ["Si", 0.5, 0.3333, 0.3825], ["Si", 0.6667, 0.6667, 0.3825], ["Si", 0.8333, 0.0, 0.3825], ["Si", 0.6667, 0.1667, 0.3825], ["Si", 0.8333, 0.5, 0.3825], ["Si", 0.0, 0.8333, 0.3825], ["Si", 0.0, 0.3333, 0.3825], ["C", 1.0, 0.5, 0.3705], ["C", 0.1667, 0.8333, 0.3705], ["C", 0.0, 0.0, 0.3705], ["C", 0.1667, 0.3333, 0.3705], ["C", 0.3333, 0.6667, 0.3705], ["C", 0.3333, 0.1667, 0.3705], ["C", 0.5, 0.5, 0.3705], ["C", 0.6667, 0.8333, 0.3705], ["C", 0.5, 1.0, 0.3705], ["C", 0.6667, 0.3333, 0.3705], ["C", 0.8333, 0.6667, 0.3705], ["C", 0.8333, 0.1667, 0.3705], ["Si", 1.0, 0.5, 0.334], ["Si", 0.1667, 0.8333, 0.334], ["Si", 0.0, 0.0, 0.334], ["Si", 0.1667, 0.3333, 0.334], ["Si", 0.3333, 0.6667, 0.334], ["Si", 0.3333, 0.1667, 0.334], ["Si", 0.5, 0.5, 0.334], ["Si", 0.6667, 0.8333, 0.334], ["Si", 0.5, 1.0, 0.334], ["Si", 0.6667, 0.3333, 0.334], ["Si", 0.8333, 0.6667, 0.334], ["Si", 0.8333, 0.1667, 0.334], ["C", 0.1667, 0.6667, 0.3219], ["C", 0.3333, 0.0, 0.3219], ["C", 0.1667, 0.1667, 0.3219], ["C", 0.3333, 0.5, 0.3219], ["C", 0.5, 0.8333, 0.3219], ["C", 0.5, 0.3333, 0.3219], ["C", 0.6667, 0.6667, 0.3219], ["C", 0.8333, 0.0, 0.3219], ["C", 0.6667, 0.1667, 0.3219], ["C", 0.8333, 0.5, 0.3219], ["C", 0.0, 0.8333, 0.3219], ["C", 0.0, 0.3333, 0.3219], ["H", 0.1667, 0.6667, 0.3012], ["H", 0.3333, 0.0, 0.3012], ["H", 0.1667, 0.1667, 0.3012], ["H", 0.3333, 0.5, 0.3012], ["H", 0.5, 0.8333, 0.3012], ["H", 0.5, 0.3333, 0.3012], ["H", 0.6667, 0.6667, 0.3012], ["H", 0.8333, 0.0, 0.3012], ["H", 0.6667, 0.1667, 0.3012], ["H", 0.8333, 0.5, 0.3012], ["H", 0.0, 0.8333, 0.3012], ["H", 0.0, 0.3333, 0.3012], ["Si", 0.9985, 0.4993, 0.0099], ["Si", 0.1612, 0.8292, 0.9987], ["Si", 0.9993, 0.9982, 0.9993], ["Si", 0.1732, 0.3427, 0.0], ["Si", 0.335, 0.6689, 0.0004], ["Si", 0.3347, 0.1656, 0.9986], ["Si", 0.502, 0.5015, 0.9989], ["Si", 0.6686, 0.8359, 0.9983], ["Si", 0.5001, 0.0005, 0.9994], ["Si", 0.6731, 0.328, 0.9986], ["Si", 0.8323, 0.6625, 0.9989], ["Si", 0.8408, 0.1695, 0.9991], ["C", 0.1666, 0.6674, 0.0128], ["C", 0.3307, 0.9974, 0.0112], ["C", 0.1683, 0.1692, 0.0108], ["C", 0.3382, 0.5039, 0.0126], ["C", 0.5019, 0.8349, 0.0116], ["C", 0.5038, 0.3327, 0.0104], ["C", 0.6683, 0.668, 0.0111], ["C", 0.8348, 0.0005, 0.0116], ["C", 0.6699, 0.1639, 0.0118], ["C", 0.8311, 0.4979, 0.0129], ["C", 0.9984, 0.8309, 0.0116], ["C", 0.0032, 0.3346, 0.0133], ["Si", 0.1676, 0.6679, 0.0496], ["Si", 0.3324, 0.9998, 0.0478], ["Si", 0.1675, 0.1672, 0.0477], ["Si", 0.3352, 0.5008, 0.0484], ["Si", 0.5013, 0.8337, 0.048], ["Si", 0.5004, 0.3326, 0.0475], ["Si", 0.667, 0.6677, 0.0477], ["Si", 0.8326, 0.9993, 0.0479], ["Si", 0.6666, 0.1653, 0.048], ["Si", 0.8314, 0.4995, 0.0495], ["Si", 0.9995, 0.8334, 0.048], ["Si", 0.0003, 0.3322, 0.0497], ["C", 0.1667, 0.5, 0.0605], ["C", 0.3333, 0.8333, 0.0605], ["C", 0.1667, 1.0, 0.0605], ["C", 0.3333, 0.3333, 0.0605], ["C", 0.5, 0.6667, 0.0605], ["C", 0.5, 0.1667, 0.0605], ["C", 0.6667, 0.5, 0.0605], ["C", 0.8333, 0.8333, 0.0605], ["C", 0.6667, 1.0, 0.0605], ["C", 0.8333, 0.3333, 0.0605], ["C", 0.0, 0.6667, 0.0605], ["C", 0.0, 0.1667, 0.0605], ["Si", 0.1667, 0.5, 0.097], ["Si", 0.3333, 0.8333, 0.097], ["Si", 0.1667, 1.0, 0.097], ["Si", 0.3333, 0.3333, 0.097], ["Si", 0.5, 0.6667, 0.097], ["Si", 0.5, 0.1667, 0.097], ["Si", 0.6667, 0.5, 0.097], ["Si", 0.8333, 0.8333, 0.097], ["Si", 0.6667, 1.0, 0.097], ["Si", 0.8333, 0.3333, 0.097], ["Si", 0.0, 0.6667, 0.097], ["Si", 0.0, 0.1667, 0.097], ["C", 0.1667, 0.6667, 0.1092], ["C", 0.3333, 0.0, 0.1092], ["C", 0.1667, 0.1667, 0.1092], ["C", 0.3333, 0.5, 0.1092], ["C", 0.5, 0.8333, 0.1092], ["C", 0.5, 0.3333, 0.1092], ["C", 0.6667, 0.6667, 0.1092], ["C", 0.8333, 0.0, 0.1092], ["C", 0.6667, 0.1667, 0.1092], ["C", 0.8333, 0.5, 0.1092], ["C", 0.0, 0.8333, 0.1092], ["C", 0.0, 0.3333, 0.1092], ["Si", 0.1667, 0.6667, 0.1456], ["Si", 0.3333, 0.0, 0.1456], ["Si", 0.1667, 0.1667, 0.1456], ["Si", 0.3333, 0.5, 0.1456], ["Si", 0.5, 0.8333, 0.1456], ["Si", 0.5, 0.3333, 0.1456], ["Si", 0.6667, 0.6667, 0.1456], ["Si", 0.8333, 0.0, 0.1456], ["Si", 0.6667, 0.1667, 0.1456], ["Si", 0.8333, 0.5, 0.1456], ["Si", 0.0, 0.8333, 0.1456], ["Si", 0.0, 0.3333, 0.1456], ["C", 1.0, 0.5, 0.1576], ["C", 0.1667, 0.8333, 0.1576], ["C", 0.0, 0.0, 0.1576], ["C", 0.1667, 0.3333, 0.1576], ["C", 0.3333, 0.6667, 0.1576], ["C", 0.3333, 0.1667, 0.1576], ["C", 0.5, 0.5, 0.1576], ["C", 0.6667, 0.8333, 0.1576], ["C", 0.5, 1.0, 0.1576], ["C", 0.6667, 0.3333, 0.1576], ["C", 0.8333, 0.6667, 0.1576], ["C", 0.8333, 0.1667, 0.1576], ["Si", 1.0, 0.5, 0.1941], ["Si", 0.1667, 0.8333, 0.1941], ["Si", 0.0, 0.0, 0.1941], ["Si", 0.1667, 0.3333, 0.1941], ["Si", 0.3333, 0.6667, 0.1941], ["Si", 0.3333, 0.1667, 0.1941], ["Si", 0.5, 0.5, 0.1941], ["Si", 0.6667, 0.8333, 0.1941], ["Si", 0.5, 1.0, 0.1941], ["Si", 0.6667, 0.3333, 0.1941], ["Si", 0.8333, 0.6667, 0.1941], ["Si", 0.8333, 0.1667, 0.1941], ["C", 0.1667, 0.6667, 0.2062], ["C", 0.3333, 0.0, 0.2062], ["C", 0.1667, 0.1667, 0.2062], ["C", 0.3333, 0.5, 0.2062], ["C", 0.5, 0.8333, 0.2062], ["C", 0.5, 0.3333, 0.2062], ["C", 0.6667, 0.6667, 0.2062], ["C", 0.8333, 0.0, 0.2062], ["C", 0.6667, 0.1667, 0.2062], ["C", 0.8333, 0.5, 0.2062], ["C", 0.0, 0.8333, 0.2062], ["C", 0.0, 0.3333, 0.2062], ["H", 0.1667, 0.6667, 0.2269], ["H", 0.3333, 0.0, 0.2269], ["H", 0.1667, 0.1667, 0.2269], ["H", 0.3333, 0.5, 0.2269], ["H", 0.5, 0.8333, 0.2269], ["H", 0.5, 0.3333, 0.2269], ["H", 0.6667, 0.6667, 0.2269], ["H", 0.8333, 0.0, 0.2269], ["H", 0.6667, 0.1667, 0.2269], ["H", 0.8333, 0.5, 0.2269], ["H", 0.0, 0.8333, 0.2269], ["H", 0.0, 0.3333, 0.2269], ["Sr", 0.3186, 0.2865, 0.6993], ["Sr", 0.6173, 0.9343, 0.7539], ["Sr", 0.1227, 0.2269, 0.7564], ["O", 0.6976, 0.3256, 0.968], ["Sr", 0.5433, 0.3506, 0.9424], ["O", 0.8024, 0.1385, 0.5588], ["O", 0.829, 0.3902, 0.681], ["O", 0.5566, 0.3454, 0.727], ["O", 0.2287, 0.0619, 0.9149], ["Sr", 0.213, 0.5991, 0.763], ["O", 0.1995, 0.6384, 0.6794], ["O", 0.4079, 0.121, 0.6652], ["O", 0.4922, 0.4954, 0.5596], ["O", 0.6609, 0.7566, 0.7299], ["Sr", 0.075, 0.38, 0.8803], ["Sr", 0.4776, 0.9652, 0.8158], ["O", 0.7845, 0.5451, 0.6315], ["Sr", 0.229, 0.2329, 0.5878], ["O", 0.0035, 0.5688, 0.7353], ["O", 0.1203, 0.7948, 0.6273], ["O", 0.6871, 0.0839, 0.6099], ["Sr", 0.2835, 0.5052, 0.6444], ["O", 0.8675, 0.1529, 0.737], ["Sr", 0.8926, 0.1766, 0.6478], ["Sr", 0.5479, 0.371, 0.6478], ["O", 0.6627, 0.9551, 0.6724], ["O", 0.6692, 0.8413, 0.9664], ["O", 0.2245, 0.5388, 0.9133], ["O", 0.7155, 0.7655, 0.6052], ["Sr", 0.133, 0.9941, 0.6522], ["O", 0.427, 0.4348, 0.614], ["Sr", 0.5277, 0.3079, 0.8121], ["Y", 0.8095, 0.9835, 0.5885], ["O", 0.1504, 0.8077, 0.9673], ["O", 0.4968, 0.5333, 0.6732], ["Sr", 0.4101, 0.7379, 0.8843], ["Sr", 0.6633, 0.556, 0.8764], ["O", 0.0784, 0.2068, 0.6789], ["O", 0.4327, 0.1177, 0.8427], ["O", 0.4467, 0.7545, 0.7847], ["O", 0.1751, 0.3695, 0.9694], ["Sr", 0.8431, 0.8072, 0.9412], ["Sr", 0.5277, 0.0651, 0.5724], ["O", 0.5899, 0.9047, 0.8496], ["Sr", 0.5007, 0.6752, 0.825], ["O", 0.8255, 0.1801, 0.8951], ["Sr", 0.1436, 0.1849, 0.9432], ["Sr", 0.9062, 0.9815, 0.7085], ["Y", 0.9874, 0.5896, 0.6506], ["O", 0.4559, 0.9414, 0.9121], ["O", 0.3944, 0.7168, 0.6175], ["Sr", 0.6926, 0.0635, 0.9402], ["Sr", 0.1871, 0.3395, 0.8204], ["O", 0.3513, 0.685, 0.5596], ["Sr", 0.6064, 0.145, 0.696], ["Sr", 0.0469, 0.4104, 0.7037], ["O", 0.8275, 0.6651, 0.5598], ["Sr", 0.295, 0.1701, 0.8748], ["O", 0.1724, 0.0656, 0.7276], ["Sr", 0.4808, 0.9349, 0.6406], ["Sr", 0.8965, 0.3316, 0.5877], ["O", 0.6749, 0.3164, 0.5602], ["Sr", 0.9927, 0.8266, 0.59], ["Sr", 0.4737, 0.7217, 0.6987], ["O", 0.5961, 0.5254, 0.8336], ["O", 0.4975, 0.5035, 0.9675], ["Sr", 0.1835, 0.6681, 0.5913], ["O", 0.3162, 0.6738, 0.9697], ["O", 0.3334, 0.1595, 0.9666], ["O", 0.9919, 0.0059, 0.5614], ["O", 0.5978, 0.1516, 0.7827], ["O", 0.8274, 0.6384, 0.9681], ["Sr", 0.667, 0.4907, 0.5882], ["O", 0.1849, 0.8452, 0.5611], ["O", 0.2777, 0.4571, 0.7316], ["Sr", 0.8218, 0.9912, 0.8719], ["O", 0.6482, 0.8382, 0.5592], ["O", 0.3473, 0.3042, 0.7831], ["O", 0.3579, 0.158, 0.5607], ["O", 0.6669, 0.7522, 0.9009], ["Sr", 0.1733, 0.8152, 0.709], ["Sr", 0.7276, 0.7339, 0.6496], ["O", 0.0364, 0.4426, 0.6276], ["O", 0.9518, 0.7809, 0.6805], ["Y", 0.3144, 0.9641, 0.942], ["O", 0.0823, 0.1832, 0.8581], ["O", 0.002, 0.5196, 0.5599], ["O", 0.8746, 0.192, 0.9687], ["O", 0.9951, 0.056, 0.6182], ["O", 0.9972, 0.9905, 0.9681], ["O", 0.278, 0.5467, 0.8489], ["Sr", 0.8417, 0.3214, 0.7639], ["O", 0.147, 0.3447, 0.5612], ["Sr", 0.5851, 0.1329, 0.8807], ["Sr", 0.7903, 0.5523, 0.7098], ["Sr", 0.4622, 0.6563, 0.9406], ["O", 0.4344, 0.9365, 0.7254], ["Y", 0.4961, 0.6553, 0.5873], ["Sr", 0.4041, 0.1305, 0.7518], ["Sr", 0.5033, 0.5208, 0.7526], ["Sr", 0.0845, 0.5159, 0.9519], ["O", 0.5455, 0.3317, 0.8948], ["O", 0.0631, 0.3755, 0.7847], ["O", 0.4953, 0.0052, 0.968]]}, "definitions": "The barrier for holes is the channel's valence edge less the insulator's, and that for electrons is the insulator's conduction edge less the channel's. By our own rule, the glass's valence edge passes over one filled level for every 20 anions, which in oxides usually puts it 0.2 to 0.7 eV under the highest, and with nitrogen can put it further. Its conduction edge passes over up to as many empty levels that are spread over fewer than ten atoms.", "run_times": ["r²SCAN and HSE06 on the channel's crystal (8 atoms): 8 s on 16 vCPUs (Intel Xeon).", "melt, quench and vibrations of the glass with PET-MAD, 6 runs (92 atoms): 932 to 1,535 s each on 4 vCPUs (AMD EPYC, Intel Xeon).", "r²SCAN relaxation of the glass in the DFT code, 6 runs (92 atoms): 457 to 1,590 s each on 16 vCPUs (Intel Xeon).", "levels of the glass in the DFT code, once with HSE06 and twice with dielectric-dependent PBE0, 6 runs (92 atoms): 335 to 701 s each on 16 vCPUs (Intel Xeon).", "melt and quench of the insulator on the channel with PET-MAD, 10 runs (272 atoms): 729 to 3,270 s each on 16 vCPUs (AMD EPYC, Intel Xeon).", "r²SCAN relaxation of the stack in the DFT code, 10 runs (368 atoms): 318 to 1,386 s each on 16 vCPUs (Intel Xeon)."]}